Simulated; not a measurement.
{"series": "Capture at the levels of Mg_Ga–N_O in β-Ga₂O₃", "what_changes": "the charge", "about": "These values are gathered from the members' own records, and the series may have further members that aren't given here. A pair of members is compared in the methods that have both. The methods disagree on it if two put it in opposite orders, each by more than any stated margin, and it's otherwise too close to tell if one is within that margin. Signs are counted likewise. A percentage is null where the mean size is within the margin. Agreement between methods doesn't show that they're right.", "quantities": [{"quantity": "the level above the valence band, in eV", "methods_and_checks": ["DFT, in supercells of 120 to 224 sites, with the screened hybrid HSE06, r²SCAN with 1/ε∞ of exact exchange (DD-r²SCAN), the middle-range hybrid HISS and plain r²SCAN. Each has its own band edges and its own curves, along the line between the two charges' minima. A small v is a vacancy. HSE06's levels passed their lab check, missing 55 measured ones, mostly in Si, Ge and GaN, by 0.13 eV on average (10% of the gap), while HISS's and r²SCAN's failed it. HSE06's differences within a host missed by 0.14 eV, nearly their own mean size, its only three in oxides were about 0.4 eV too shallow, and no gate oxide or silicon nitride was checked."], "members": [{"member": "(+3/+2)", "note": "It lies on site 1 of O's 3 kinds (3 Ga at a mean 1.91 Å in the crystal) and site 2 of Ga's 2 kinds (6 O at a mean 2.00 Å in the crystal). +2 is never the stable charge if another defect of the same atoms counts at +1. Its own record has further notes. In Mg_Ga–N_O(+3), N has left its site. In Mg_Ga–N_O(+2), N has left its site.", "HSE06": 1.5, "DD-r²SCAN": 2.26, "HISS": 2.16, "r²SCAN": 0.6}, {"member": "(0/-1)", "note": "It lies on site 2 of Ga's 2 kinds (6 O at a mean 2.00 Å in the crystal) and site 3 of O's 3 kinds (3 Ga at a mean 1.87 Å in the crystal). Its own record has further notes.", "HSE06": 2.09, "DD-r²SCAN": 2.49, "HISS": 2.57, "r²SCAN": 1.04}], "agreement": {"margin": 0.03, "all methods": {"on_each_member's_sign": {"disagree": 0}, "on_each_pair's_order": {"disagree": 0}}, "DD-r²SCAN against HSE06": {"on_each_member's_sign": {"disagree": 0}, "on_each_pair's_order": {"disagree": 0}, "mean_difference": 0.58, "mean_absolute_difference_as_percent_of_the_mean_size": 32.3, "mean_absolute_difference_in_changes_between_members_as_percent_of_their_mean_size": 61.0}, "HISS against HSE06": {"on_each_member's_sign": {"disagree": 0}, "on_each_pair's_order": {"disagree": 0}, "mean_difference": 0.57, "mean_absolute_difference_as_percent_of_the_mean_size": 31.8, "mean_absolute_difference_in_changes_between_members_as_percent_of_their_mean_size": 30.5}, "r²SCAN against HSE06": {"on_each_member's_sign": {"disagree": 0}, "on_each_pair's_order": {"disagree": 0}, "mean_difference": -0.975, "mean_absolute_difference_as_percent_of_the_mean_size": 54.3, "mean_absolute_difference_in_changes_between_members_as_percent_of_their_mean_size": 25.4}}}, {"quantity": "the mean of the two charges' relaxation energies, in eV", "methods_and_checks": ["DFT, in supercells of 120 to 224 sites, with the screened hybrid HSE06, r²SCAN with 1/ε∞ of exact exchange (DD-r²SCAN), the middle-range hybrid HISS and plain r²SCAN. Each has its own band edges and its own curves, along the line between the two charges' minima. A small v is a vacancy. These missed their lab check: 20 in HSE06, mostly in GaN, were too large by 0.17 eV on average (53% of their mean), as an offset and not a factor, though changes within a host were good to 28%."], "members": [{"member": "(+3/+2)", "note": "It lies on site 1 of O's 3 kinds (3 Ga at a mean 1.91 Å in the crystal) and site 2 of Ga's 2 kinds (6 O at a mean 2.00 Å in the crystal). +2 is never the stable charge if another defect of the same atoms counts at +1. Its own record has further notes. In Mg_Ga–N_O(+3), N has left its site. In Mg_Ga–N_O(+2), N has left its site. r²SCAN's rests on an extended curve.", "HSE06": 1.63, "DD-r²SCAN": 1.73, "HISS": 1.75, "r²SCAN": 1.49}, {"member": "(0/-1)", "note": "It lies on site 2 of Ga's 2 kinds (6 O at a mean 2.00 Å in the crystal) and site 3 of O's 3 kinds (3 Ga at a mean 1.87 Å in the crystal). Its own record has further notes. HSE06's, DD-r²SCAN's, HISS's and r²SCAN's rest on an extended curve.", "HSE06": 3.03, "DD-r²SCAN": 3.3, "HISS": 3.58, "r²SCAN": 2.48}], "agreement": {"margin": 0.03, "all methods": {"on_each_member's_sign": {"disagree": 0}, "on_each_pair's_order": {"disagree": 0}}, "DD-r²SCAN against HSE06": {"on_each_member's_sign": {"disagree": 0}, "on_each_pair's_order": {"disagree": 0}, "mean_difference": 0.185, "mean_absolute_difference_as_percent_of_the_mean_size": 7.9, "mean_absolute_difference_in_changes_between_members_as_percent_of_their_mean_size": 12.1}, "HISS against HSE06": {"on_each_member's_sign": {"disagree": 0}, "on_each_pair's_order": {"disagree": 0}, "mean_difference": 0.335, "mean_absolute_difference_as_percent_of_the_mean_size": 14.4, "mean_absolute_difference_in_changes_between_members_as_percent_of_their_mean_size": 30.7}, "r²SCAN against HSE06": {"on_each_member's_sign": {"disagree": 0}, "on_each_pair's_order": {"disagree": 0}, "mean_difference": -0.345, "mean_absolute_difference_as_percent_of_the_mean_size": 14.8, "mean_absolute_difference_in_changes_between_members_as_percent_of_their_mean_size": 29.3}}}, {"quantity": "the classical barrier to capturing an electron, in eV, where the level is in the gap and the curves give one under 2.5", "methods_and_checks": ["DFT, in supercells of 120 to 224 sites, with the screened hybrid HSE06, r²SCAN with 1/ε∞ of exact exchange (DD-r²SCAN), the middle-range hybrid HISS and plain r²SCAN. Each has its own band edges and its own curves, along the line between the two charges' minima. A small v is a vacancy. These missed their lab check: half of 16 in HSE06 were 0.12 to 2.3 eV where the measured activation energy is under 0.09, so a high one doesn't show that the real capture is slow."], "members": [{"member": "(+3/+2)", "note": "It lies on site 1 of O's 3 kinds (3 Ga at a mean 1.91 Å in the crystal) and site 2 of Ga's 2 kinds (6 O at a mean 2.00 Å in the crystal). +2 is never the stable charge if another defect of the same atoms counts at +1. Its own record has further notes. In Mg_Ga–N_O(+3), N has left its site. In Mg_Ga–N_O(+2), N has left its site."}, {"member": "(0/-1)", "note": "It lies on site 2 of Ga's 2 kinds (6 O at a mean 2.00 Å in the crystal) and site 3 of O's 3 kinds (3 Ga at a mean 1.87 Å in the crystal). Its own record has further notes. DD-r²SCAN's rests on an extended curve."}]}, {"quantity": "the classical barrier to capturing a hole, in eV, where the level is in the gap and the curves give one under 2.5", "methods_and_checks": ["DFT, in supercells of 120 to 224 sites, with the screened hybrid HSE06, r²SCAN with 1/ε∞ of exact exchange (DD-r²SCAN), the middle-range hybrid HISS and plain r²SCAN. Each has its own band edges and its own curves, along the line between the two charges' minima. A small v is a vacancy. These missed their lab check: half of 16 in HSE06 were 0.12 to 2.3 eV where the measured activation energy is under 0.09, so a high one doesn't show that the real capture is slow."], "members": [{"member": "(+3/+2)", "note": "It lies on site 1 of O's 3 kinds (3 Ga at a mean 1.91 Å in the crystal) and site 2 of Ga's 2 kinds (6 O at a mean 2.00 Å in the crystal). +2 is never the stable charge if another defect of the same atoms counts at +1. Its own record has further notes. In Mg_Ga–N_O(+3), N has left its site. In Mg_Ga–N_O(+2), N has left its site.", "HSE06": 0.0, "DD-r²SCAN": 0.05, "HISS": 0.03}, {"member": "(0/-1)", "note": "It lies on site 2 of Ga's 2 kinds (6 O at a mean 2.00 Å in the crystal) and site 3 of O's 3 kinds (3 Ga at a mean 1.87 Å in the crystal). Its own record has further notes.", "HSE06": 0.0, "DD-r²SCAN": 0.04, "HISS": 0.01, "r²SCAN": 0.09}]}]}